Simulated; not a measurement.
{"material": "amorphous Ti₅₀Hf₃₀La₂₀ oxide", "nominal_atomic_percent": {"Hf": 10.34, "La": 6.9, "O": 65.52, "Ti": 17.24}, "how_its_cells_were_made": "The learned potential PET-MAD-S 1.6 cooled 6 melts of about 98 atoms (starting temperature 4000 to 4400 K) at 88 to 96 K/ps, with its pressure corrected to DFT's, to 45% of their starting temperature, and then to 300 K in a few ps. VASP, in r²SCAN+rVV10 without spin, then relaxed each glass's atoms and volume at 0 K. Springs kept the hot anions from pairing. So fast a quench leaves more disorder than a real glass has, and the composition may really crystallise or unmix.", "cell": "Number 3 of 6. One cell's values scatter about the glass's.", "atoms_in_the_cell": {"Hf": 11, "La": 6, "O": 65, "Ti": 17}, "structure": {"method": "A learned potential's quench, last relaxed in r²SCAN+rVV10 by our DFT code.", "cubic_cell_side_angstrom": 10.71, "positions_angstrom": {"Hf": [[0.69, 6.01, 9.16], [5.29, 9.88, 4.38], [9.85, 2.96, 7.22], [6.08, 1.99, 2.2], [6.24, 6.91, 5.19], [1.23, 8.87, 0.35], [3.93, 4.14, 8.09], [0.93, 3.12, 10.1], [9.93, 1.22, 1.6], [4.27, 10.09, 1.29], [10.12, 0.14, 9.15]], "La": [[7.6, 10.23, 6.88], [3.75, 8.16, 8.03], [7.39, 2.34, 9.7], [10.4, 7.83, 6.24], [8.34, 7.8, 9.74], [0.12, 5.92, 2.22]], "O": [[5.92, 9.04, 0.32], [1.12, 9.7, 4.92], [0.22, 2.13, 5.61], [7.05, 8.92, 4.5], [3.86, 10.16, 9.88], [5.46, 0.12, 6.05], [8.15, 2.76, 5.55], [0.26, 4.91, 0.12], [9.53, 9.26, 8.05], [9.76, 2.01, 10.34], [7.86, 10.37, 9.9], [3.62, 9.49, 3.34], [7.93, 1.17, 1.57], [10.51, 7.47, 10.58], [4.74, 8.24, 5.56], [7.07, 6.06, 8.77], [5.79, 3.89, 3.32], [8.94, 1.25, 7.85], [2.19, 7.29, 9.92], [6.77, 5.05, 5.85], [6.63, 6.52, 3.31], [5.77, 0.86, 0.32], [2.54, 5.68, 1.87], [0.73, 2.62, 1.42], [1.0, 8.19, 2.29], [5.19, 3.02, 6.51], [6.01, 1.0, 8.31], [10.34, 10.26, 0.39], [4.11, 5.8, 4.39], [6.75, 3.57, 1.0], [0.53, 4.18, 3.93], [3.23, 10.54, 7.45], [6.03, 8.95, 8.3], [1.32, 9.87, 9.23], [0.26, 4.09, 8.38], [1.42, 1.29, 3.49], [2.53, 1.89, 10.55], [4.7, 6.59, 9.74], [3.14, 1.67, 5.34], [5.47, 3.94, 9.31], [7.5, 6.07, 0.65], [8.24, 3.86, 8.1], [8.7, 4.63, 3.01], [9.58, 4.75, 6.03], [9.67, 6.46, 8.15], [9.31, 10.05, 5.24], [1.75, 7.06, 4.63], [6.23, 1.58, 4.15], [2.17, 10.55, 1.35], [3.41, 8.22, 1.11], [1.65, 6.77, 7.26], [8.26, 8.8, 1.76], [3.36, 2.22, 8.14], [2.94, 3.37, 3.15], [2.38, 4.16, 6.06], [9.6, 7.53, 3.95], [7.85, 7.29, 6.41], [2.51, 4.63, 9.41], [10.06, 10.33, 2.93], [4.97, 5.5, 1.32], [9.58, 1.97, 3.49], [4.13, 1.39, 2.1], [5.98, 10.35, 2.5], [0.82, 1.54, 8.53], [4.16, 5.93, 7.04]], "Ti": [[2.34, 1.64, 1.82], [9.53, 3.64, 4.32], [4.23, 1.31, 6.7], [2.5, 0.66, 8.95], [3.46, 6.56, 0.47], [8.15, 5.5, 7.19], [7.26, 10.1, 1.03], [3.99, 4.87, 2.88], [2.73, 5.9, 5.84], [8.77, 9.0, 3.56], [7.05, 5.16, 2.2], [10.62, 0.49, 4.5], [1.88, 2.82, 4.64], [6.43, 3.19, 5.17], [1.99, 8.65, 3.74], [5.71, 10.34, 9.44], [6.07, 5.45, 10.19]]}}, "density": {"method": "The volume that VASP's r²SCAN+rVV10 gave after the learned potential's quench.", "known_error": "It was 4% from the measured density (root mean square) in 45 oxide glasses and dense films.", "g_per_cm3": 6.29}, "thermal_conductivity": {"method": "Calculated by the harmonic theory of Allen and Feldman, in r²SCAN+rVV10 without spin, by our plane-wave PAW DFT code. That relaxed the cell's atoms again at its volume, to 0.003 eV/Å, and found its force constants by perturbation theory, at 500 eV and Γ. They were interpolated to 4×4×4 wavevectors, with the long-ranged forces of the Born charges. A mode's diffusivity sums its couplings to the others by the heat flux, and we gave that sum's delta function a Gaussian's standard deviation of 1.2 meV, which is four spacings of the lower half of the modes. The modes have Bose–Einstein statistics, and the structure is frozen at every temperature. Anharmonicity, the long free paths of sound waves, any electrons' heat and a film's interfaces are left out.", "known_error": "It usually reads low, and it failed its check on films. For about 55 bulk oxide glasses at room temperature, it gave a median 0.8 of the measured value, and 0.65 to 1.1 for eight in ten. About a quarter of those were measured as diffusivities, which we multiplied by our own heat capacities. For 19 oxide and nitride films the median was 0.8 too, but that range was 0.5 to 1.6, and it predicted the changes between one laboratory's films no better than assuming none. In–Zn and In–Ga–Zn oxides read 0.45 to 0.75, and no oxide of Hf or Zr could be checked. Other temperatures are nearly unchecked, and the cold values can be much lower still, as Si₃N₄'s was at 100 K.", "cautions": ["Some of these results are doubtful; see the notes after them."], "at_300_k_w_per_m_k": 0.898, "along_x_y_and_z_at_300_k_w_per_m_k": [0.899, 0.845, 0.951], "by_temperature_w_per_m_k": {"100 K": 0.413, "150 K": 0.594, "200 K": 0.73, "250 K": 0.828, "300 K": 0.898, "400 K": 0.987, "500 K": 1.04, "600 K": 1.07}, "notes_on_the_results": {"cautions": ["In this cell, some interpolated modes away from Γ are imaginary, and are left out.", "In this cell, halving or doubling the Gaussian changes the value at 100 K by 16%."]}}, "dielectric_response": {"method": "Perturbation theory in r²SCAN+rVV10 by our DFT code, on a shifted 2×2×2 mesh, with the ions' part from the harmonic modes at Γ. One soft mode can dominate that part in a cell.", "known_error": "These weren't themselves checked against measurements. In 356 oxide cells both constants were a median 2% above those of a method in VASP, whose static constant erred by about 25% against measured oxides. That one was 1.6 to 1.8 times too high for five of nine films with much La or Zr, and only 0.4 to 0.6 of the four highest measured constants, those of Nb₂O₅, SrTa₂O₆, LaLuO₃ and a bismuth borate.", "electronic_dielectric_constant": 4.85, "static_dielectric_constant": 28.6, "mean_born_charges_e": {"Hf": 5.07, "La": 4.49, "O": -2.58, "Ti": 5.0}}, "run_times": ["r²SCAN+rVV10 relaxation, perturbation theory with a field and Allen–Feldman sums in our DFT code (99 atoms): 724 s on 16 vCPUs (AMD EPYC)."]}